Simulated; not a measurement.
{"formula": "ScPd8Sb2", "space_group": "Immm", "property": "Bader charges", "method": {"name": "r²SCAN, with Bader's analysis of the density", "program": "our DFT code", "known_error": "In our tests on over 100 crystals, our DFT code's and VASP's mean charges of an element differed by 0.01 e in the median, and by about 0.3 e at most, in perchlorates, where our DFT code's match a calculation with all the electrons."}, "notes": ["Sites are numbered by element in the order of the structure's list, and are given only where an element's atoms differ by 0.05 e or more.", "A Bader charge is not an oxidation state: in a salt it's usually smaller, and in an alloy it also counts how the atoms share the space.", "Our own script averages the atoms' charges, and gives any maximum of the density on a bond between two like atoms of a non-metal or metalloid to those atoms.", "Electrons between the atoms, as in an electride, count as an atom's unless the density has a maximum there.", "The values leave out spin–orbit coupling."], "values": {"mean_charges_e": {"Sc": 1.67, "Pd": -0.36, "Sb": 0.59}, "charges_of_unlike_sites_e": {"Pd1": -0.37, "Pd2": -0.39, "Pd3": -0.33}, "mean_basin_volumes_Å3": {"Sc": 9.9, "Pd": 17.5, "Sb": 17.7}}, "structure": {"cell": {"a": 4.036, "b": 7.436, "c": 12.338}, "sites": [["Sc", "2a", 0, 0, 0], ["Pd", "4h", 0, 0.2171, 0.5], ["Pd", "4j", 0.5, 0, 0.1488], ["Pd", "8l", 0, 0.2645, 0.1651], ["Sb", "4i", 0, 0, 0.3255]], "relaxed_in": "r²SCAN", "starting_structure": "a calculated one from the Alexandria database"}, "ground_state": {"method": "r²SCAN", "program": "our DFT code", "energy_above_hull_meV_per_atom": 30, "magnetic_order": "none"}, "run_times": {"this_property": ["Our DFT code, r²SCAN single point with Bader charges (11 atoms, 480 k-points): 50 s on 4 vCPUs (AMD EPYC)."]}}